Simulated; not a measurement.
{"formula": "Fe3Pt5", "space_group": "C2/c", "property": "magnetocrystalline anisotropy and orbital moments", "method": {"name": "r²SCAN with spin–orbit coupling, in the projected form, by second variation, summed by tetrahedra, without the spins' canting", "program": "dft", "known_error": "On 20 ferromagnetic metals in our tests, given their measured structures and orders, it had the measured easy direction for 16 and the anisotropy constant within a factor of two for 10, but another order can reverse its sign. r²SCAN has no unique form for spins that can tilt. On 60 random magnets with small cells, in the DFT code but with smearing, older PAW data and coarser k-meshes, the spin–orbit part in its multicollinear form, which we trust less, differed from the projected form's by a median of 21%, and had the other sign for 6."}, "notes": ["The anisotropy field is 2K/M, the magnetic hardness is √(K/μ₀M²), and the bound on the energy product is for a coercivity as large as that field.", "With so heavy an element, second variation can be a third off a self-consistent result.", "The anisotropy is for 0 K, and includes the dipolar energy. We haven't tested the orbital moments against measurements.", "An element's sites are numbered as they come in the structure.", "The remaining notes are on the crystal's structure and ground state.", "r²SCAN puts the magnetic metals Cr, Fe and Co too low in energy beside many of their compounds, so one that has been made can seem unstable, most of all where that element is among its competing phases.", "r²SCAN can give a metal moments that are too large, or that the real one lacks, and can choose the wrong order."], "caution": "The crystal's structure or ground state is in some doubt; see the notes after the results.", "structure": {"cell": {"a": 10.469, "b": 9.508, "c": 5.193, "beta": 117.13}, "sites": [["Fe", "4e", 0, 0.0288, 0.25], ["Fe", "8f", 0.1221, 0.2979, 0.507], ["Pt", "4e", 0, 0.539, 0.25], ["Pt", "8f", 0.1217, 0.2045, 0.0237], ["Pt", "8f", 0.2408, 0.0504, 0.7274]], "relaxed_in": "r²SCAN", "starting_structure": "a calculated one from the Alexandria database"}, "values": {"anisotropy_constant_MJ_per_m3": 1.11, "anisotropy_energy_meV_per_magnetic_atom": 0.27, "easy_axis": "[1 0 −0.59]", "hard_axis": "b", "direction_is_clear_of_the_k_point_error": true, "anisotropy_field_T": 2.4, "magnetic_hardness_parameter": 1.0, "bound_on_the_energy_product_kJ_per_m3": 280, "spin_magnetisation_T": 1.19, "orbital_moments_μB": {"spins along [1 0 −0.59]": {"Fe1": 0.07, "Fe2": 0.087, "Pt1": 0.083, "Pt2": 0.081, "Pt3": 0.084}, "spins along [0.33 0 1]": {"Fe1": 0.073, "Fe2": 0.075, "Pt1": 0.095, "Pt2": 0.09, "Pt3": 0.079}}}, "ground_state": {"method": "r²SCAN", "program": "dft", "energy_above_hull_meV_per_atom": 42, "magnetic_order": "ferromagnetic"}, "notes_on_the_results": {"notes": ["Spin–orbit coupling is added to the collinear state by second variation. In r²SCAN the spin moments within atomic spheres are Fe1 3.29, Fe2 3.41, Pt1 0.40, Pt2 0.41, Pt3 0.40 μB. The magnetic atoms are taken to be those of Fe1 and Fe2.", "The easiest direction is [1 0 −0.59]. Spins along [0.33 0 1] cost 0.267 meV per magnetic atom more, and along b, the hardest, 0.489. The barrier between the first two is K = 1.11 MJ/m³, to within about 0.09 from the k-points and how they are summed.", "In meV per magnetic atom, the energy along [0.33 0 1] less that along [1 0 −0.59] is made of +0.271 from spin–orbit coupling in second variation with smearing, +0.003 from removing the smearing and −0.007 from the dipolar fields between the atoms (without a sample's shape). Half the change in each element's spin–orbit energy is Fe −0.040, Pt +0.304. That splits what two elements cause together equally between them, and would add up to the first part if second order were exact.", "Orbital moments are means over a site's atoms, projected on orthogonalised (Löwdin) atomic orbitals, in second variation, and positive where parallel to the atom's spin.", "The dipolar part is summed over the spin density of the run without spin–orbit coupling. It leaves out each atom's field on itself, taking an atom to be all the points that lie nearest to it.", "In its projected form, r²SCAN sees the spin density only along the direction that is being tested, so a tilt of the spins away from that direction has no exchange field. Symmetry lets the spins cant when they lie along some of these directions. The projected form leaves out the energy of that canting, which can exceed the whole anisotropy, and reverse its sign.", "The finest k-mesh has 4,725 points. The directions' energies are summed on it by tetrahedra, which have no smearing but converge more slowly with the k-mesh. The density, the spin and orbital moments and the elements' shares have a Gaussian smearing of 0.1 eV. The PAW data and the cutoff, of 627 eV, are the defaults of the DFT code.", "The remaining notes are on the crystal's structure and ground state.", "Another structure of this formula, one from Alexandria in space group Cmmm, lies 41 meV per atom below the crystal."]}, "run_times": {"this_property": ["r²SCAN single point (16 atoms, 175 k-points, spin-polarised): 53 s on 8 vCPUs (Intel Xeon).", "NumPy and SciPy, dipolar sum over the spin density: 8 s on 8 vCPUs (Intel Xeon).", "r²SCAN single point with force-theorem magnetic anisotropy, continued from the converged state, 2 runs (16 atoms, 175 k-points, spin-polarised): 14 min (1,400-point k-mesh for the non-self-consistent bands) and 38 min (4,725-point k-mesh for the non-self-consistent bands) on 8 vCPUs (Intel Xeon).", "Together these used 7.1 vCPU-hours."]}}